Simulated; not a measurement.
{"formula": "U3Pd3Sb4", "space_group": "I-43d", "property": "Mössbauer parameters", "of": {"nucleus": "121Sb"}, "method": {"name": "r²SCAN", "program": "dft", "known_error": "In our tests its isomer shifts missed 16 measured ones by 0.5 mm/s on average, and its quadrupole couplings missed 83 measured ones of various elements, three of them Sb's, by 10% in the median."}, "notes": ["The parameters are for atoms at rest. Velocities are for the γ ray of 37.13 keV. The coupling is eQVzz, for the ground level's tabulated quadrupole moment Q of −543 mb (Stone, IAEA, INDC(NDS)-0833, 2021).", "The hyperfine field rests on the calculated magnetic order, leaves out its orbital and dipolar parts, and isn't given as a value. At Sb in Pd₂MnSb it was 15% too large (Phys. Rev. C 13, OSTI 7362589).", "The isomer shift is against InSb, from the density at the nucleus by a straight line that is fitted to the measured shifts of 16 sites. In our tests that line put InSb itself at +0.47 mm/s, and not at zero. How well it ranks similar crystals hasn't been tested.", "Spin–orbit coupling is left out, which can move the gradients at and beside U and Sb. In our tests it moved some heavy elements' by next to nothing, and Bi's in Bi₂Se₃ by over half.", "The gradients are those of the magnetic state, whose order, uneven filling of the orbitals or slight distortion can give a site a gradient or an asymmetry that the structure's symmetry forbids.", "A range runs over a site's atoms, which the magnetic state makes differ.", "The remaining notes are on the crystal's structure and ground state.", "A partly filled 5f shell has several states in r²SCAN, and a calculation can end in one that is up to 0.1 eV per atom above the lowest, with another gap and another ranking of the magnetic orders.", "The ground state's moments on uranium are the spins alone, without the orbital moments that spin–orbit coupling brings. The real moments on uranium, and their order, may be quite different, or they may vanish.", "The ground state's band edges weren't searched for again with spin–orbit coupling, so its gap with that may be too wide. The ground state's two gaps alone don't show whether spin–orbit coupling has inverted the bands.", "r²SCAN can choose the wrong magnetic order, or give one to a crystal that really has none."], "caution": "The crystal's structure or ground state is in some doubt; see the notes after the results.", "values": {"sites": {"Sb": {"isomer_shift_mm_per_s": {"from": 0.99, "to": 1.04}, "quadrupole_coupling_mm_per_s": {"from": 4.32, "to": 6.28}, "Vzz_1e21_V_per_m2": {"from": -14.3, "to": -9.8}, "asymmetry": {"from": 0.1, "to": 0.17}, "Vzz_axis": "along ⟨111⟩", "contact_hyperfine_field_T": null}}}, "structure": {"cell": {"a": 9.782}, "sites": [["U", "12a", 0.375, 0, 0.25], ["Pd", "12b", 0.875, 0, 0.25], ["Sb", "16c", 0.0845, 0.0845, 0.0845]], "relaxed_in": "r²SCAN", "starting_structure": "a calculated one from the Materials Project"}, "ground_state": {"method": "r²SCAN", "program": "dft", "energy_above_hull_meV_per_atom": 0, "magnetic_order": "antiferromagnetic"}, "notes_on_the_results": {"notes": ["At Sb the calculation gives a contact hyperfine field of size 1.8 to 6.3 T.", "The remaining notes are on the crystal's structure and ground state.", "In its magnetic order, a distortion shifts atoms by up to 0.04 Å, which is averaged out in the structure that is given.", "Without spin–orbit coupling, a narrow gap in r²SCAN of a compound of Sb, Te, Hg or Tl can be too wide as well as too narrow."]}, "run_times": {"this_property": ["r²SCAN single point with electric field gradients, with its SCF unconverged (40 atoms, 108 k-points, spin-polarised): 59 min on 16 vCPUs (AMD EPYC).", "r²SCAN single point with electric field gradients (40 atoms, 108 k-points, spin-polarised): 54 min on 32 vCPUs (Intel Xeon).", "r²SCAN single point, with its SCF unconverged (40 atoms, 108 k-points, spin-polarised): 50 min on 16 vCPUs (AMD EPYC).", "r²SCAN single point (40 atoms, 108 k-points, spin-polarised): 3.4 h on 32 vCPUs (Intel Xeon).", "Together these used 168 vCPU-hours."]}}